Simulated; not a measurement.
{"formula": "CdAlSbS", "space_group": "R3m", "property": "point defect", "of": {"defect": "N on S's site"}, "method": {"name": "r²SCAN+rVV10 supercell at one k-point, searched from several starting structures in PBEsol, corrected for its size, and set against HSE06's band edges", "program": "VASP 6.6.1, with our DFT code for the band edges and the permittivity, and pydefect 0.10.1 for the correction", "known_error": "Twenty-four acceptors' levels were 0.26 eV from measured ones on average, and mostly too deep; formation energies were 0.5 eV off for Schottky and Frenkel pairs, nearly all in halides, and a like calculation of neutral oxygen vacancies was 0.8 eV off."}, "notes": ["Charges from +1 to −1 were calculated, in a supercell of 48 atoms whose images lie 11.2 Å apart. There, at one mean-value k-point, away from Γ, VASP relaxed ten defect structures with PBEsol, and then, with r²SCAN+rVV10, the best at each charge that the defect held. A relaxation stops, often at its first step in the second functional, once it is predicted to gain under 4 meV more in the first or 8 meV in the second, and that gain is counted. One that runs out of steps may have up to 50 meV left. The size correction (after Kumagai and Oba) uses a static permittivity of 10.4 to 10.7 by axis.", "N₂ is taken as no richer than at 1000 K and 1 bar, and all else is at 0 K.", "Only the nearest neighbours are listed, so longer bonds may be left out.", "The remaining notes are on the crystal's structure and ground state.", "Without spin–orbit coupling, a narrow gap in r²SCAN+rVV10 of a compound of Sb, Te, Hg or Tl can be too wide as well as too narrow.", "With spin–orbit coupling a gap in r²SCAN+rVV10 is usually too narrow, so it needn't be nearer the real one than the gap without."], "caution": "Some of these results are doubtful; see the notes after them.", "structure": {"cell": {"a": 4.267, "c": 20.548}, "sites": [["Cd", "3a", 0, 0, 0], ["Al", "3a", 0, 0, 0.4883], ["Sb", "3a", 0, 0, 0.8657], ["S", "3a", 0, 0, 0.3769]], "relaxed_in": "r²SCAN+rVV10", "starting_structure": "a calculated one, made by putting other elements into a structure from the Materials Project or the Crystallography Open Database and relaxing it with the learned potential PET-OMat"}, "values": {"host_band_gap_eV": 1.05, "stable_charges": [0, -1], "transition_levels": [{"charges": "0/-1", "above_valence_band_eV": 0.05, "below_conduction_band_eV": 0.99, "kind": "shallow acceptor"}], "formation_energy_with_fermi_level_at_valence_band_top_eV": {"0": 3.55, "-1": 3.6}, "formation_energy_with_fermi_level_in_mid_gap_eV": 3.08, "growth_for_these_energies": {"favours_the_defect": "most", "chemical_potentials_from_elements_at_0_K_eV": {"N": -3.04, "S": -1.89}, "in_equilibrium_with": ["the phases into which the crystal would decompose, in its place", "elemental Cd", "solid Al₂S₃ from the Materials Project", "solid AlSb from the Materials Project", "solid CdSb from the Materials Project", "solid AlN from the Materials Project"]}}, "ground_state": {"method": "r²SCAN+rVV10", "program": "our DFT code", "energy_above_hull_meV_per_atom": 36, "magnetic_order": "none"}, "notes_on_the_results": {"notes": ["Aligned by the mean electrostatic potential, HSE06's valence-band top lies 0.22 eV below r²SCAN+rVV10's, and its conduction-band bottom 0.21 eV above r²SCAN+rVV10's, whose gap is 0.62 eV with the supercell's settings. These values leave out spin–orbit coupling, which narrows the ground state's gap by 0.20 eV. Unless it is said below, a deep level stays put while those edges move, so its depth changes by that edge's shift.", "The level (0/−1) is shallow: no deeper state of its hole was found by a search that began in PBEsol, and a hydrogen-like model with a calculated band mass of 0.43 free-electron masses binds it by roughly 0.052 eV.", "At a charge of −1, it has 1 Al at 1.83 Å and 3 Cd at 2.23 Å, where S had 1 Al at 2.29 Å and 3 Cd at 2.62 Å.", "These energies put the crystal 36 meV per atom above its competing phases of other formulas, so it is taken as level with them, which narrows the chemical potentials' range or fixes them.", "With the Fermi level at the valence-band top, the formation energy is 5.79 eV at a charge of +1. By these runs that charge is never stable, and in a larger cell the defect may not keep it."]}, "run_times": {"this_property": ["Our DFT code, r²SCAN single point, 2 runs (4 atoms): 5 s (108 k-points) and 8 s (392 k-points) on 4 vCPUs.", "Our DFT code, r²SCAN single point with band energies, 4 runs (4 atoms, 242 k-points): from 4 s (bands at 12 k-points) to 12 s (bands at 150 k-points) on 4 vCPUs, summing to 28 s.", "Our DFT code, HSE06 single point with band energies (4 atoms, 196 k-points, bands at 1 k-point): 20 s on 16 vCPUs (AMD EPYC 9R45).", "Our DFT code, r²SCAN single point with band energies (4 atoms, 196 k-points, bands at 4 k-points): 3 s on 4 vCPUs (Intel Xeon 6975P-C).", "Our DFT code, r²SCAN DFPT Γ-point phonons, permittivity and Born charges with their ground state (4 atoms, 392 k-points, further k-points of its own for the field's response): 3.9 min on 4 vCPUs (Intel Xeon Platinum 8259CL).", "pydefect, finite-size charge corrections, 9 runs: 2 to 4 s each on 4 vCPUs (AMD EPYC), summing to 25 s.", "Its runs, timed or not, include those on the perfect crystal, and any on an element, but not those behind its hull of competing phases."]}}